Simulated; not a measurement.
{"material": "P4/mmm MnPt(001) on C2/m TiO(20-1)", "family": "joints between two conductors", "design": {"substrate": "TiO", "film": "MnPt", "fit": 1}, "method": "One abrupt interface between two stoichiometric slabs in vacuum, at 0 K, with the film strained to the substrate. Indices are on the axes of each space group's standard setting. Each crystal was relaxed beforehand in r²SCAN+rVV10 in VASP. The learned potential PET-MAD ranked its faces and endings, and with D3 chose the arrangement, and but for magnetic metals and some other magnets set the film's thinning and inner displacements and each slab's far face, which DFT holds as they are. r²SCAN+rVV10 in our DFT code (PAW, 480 eV, dipole correction) relaxed up to 6 Å on each side of the interface, and the same atoms of each slab alone, for up to three pairs of endings. The values are those of the pair with the highest work of separation less the cost of its two cuts, which is the potential's less what the bare slabs gain in DFT. The potential has no spin, so for each of a magnet's other endings its best pair was relaxed in the same way, however far behind it ranked there. They're ranked against single points of the first search's leading pair on that build, whose relaxed bare substrate they use where they share it. In that ranking the cuts' costs are from the bare slabs' DFT energies. Any lead of under 0.4 J/m² then counts as a tie, as does one against a further pair that rests on the cost of a slab whose two faces are unlike.", "check_against_measurements": {"summary": "The works were compared with published values for 30 pairs. The 6 pairs of solid elements, whose values rest on estimated surface energies, were 0.27 J/m² off (root mean square), but the 24 of a metal on a carbide, nitride or boride, mostly measured as liquid drops and then raised by 28% (the median by which the solid metals' calculated surface energies exceed their liquids' measured surface tensions), were 1.3 J/m² too high on average, and their differences hardly beat predicting none (1.15 against 1.26 J/m²). The work functions of 41 faces, nearly all of elements, were 0.31 eV off, and 0.11 eV too low on average. Works between other compounds, and the distance, are unchecked. About a fifth of the library was added after this comparison: most of its magnets, ordered alloys and semimetals, every crystal of over 24 atoms, and those with Pr, Nd or a noble gas.", "properties": {"work of separation": {"bar": "missed, with an error in a change of 1.18 J/m², against a bar of 0.45 and 1.44 for predicting no change", "least_change_taken_as_resolved": "1.45 J/m²"}, "contact potential": {"bar": "missed, with an error in a change of 0.41 eV, against a bar of 0.30 and 0.82 for predicting no change", "least_change_taken_as_resolved": "0.45 eV"}}}, "warnings": ["r²SCAN often makes a magnetic metal's moments too large, as it may MnPt's.", "Nothing tests how far the two crystals would react in time, or whether this interface could be grown. Other faces, endings or oxygen contents can give very different values."], "caution": "Some of these results are doubtful; see the notes after them.", "substrate": {"formula": "TiO", "space_group": "C2/m", "lattice_lengths_A": [9.291, 4.128, 5.825], "face": "(20-1)", "cells_in_the_ending": 1, "outer_planes_before_relaxing": "Ti₃O₂, TiO₃ at 2.1 Å, Ti at 2.3 Å", "on_the_relaxed_bare_face": "each element's outermost atom lies at a depth of 0.0 Å for O and 0.4 Å for Ti", "bare_work_function_eV": 2.81}, "film": {"formula": "MnPt", "space_group": "P4/mmm", "lattice_lengths_A": [2.826, 2.826, 3.649], "face": "(001)", "cells_in_the_ending": 1, "outer_planes_before_relaxing": "Pt₂, Mn₂ at 1.8 Å", "on_the_relaxed_bare_face": "each element's outermost atom lies at a depth of 0.0 Å for Pt and 1.6 Å for Mn", "note": "The lattice lengths are the unstrained crystal's, and the bare levels the strained film's.", "bare_work_function_eV": 5.25}, "fit": "3 cells of MnPt(001) on 2 of TiO(20-1), with [110] along [010], in 51.8 Å² and 108 atoms; the film is strained by +4.6% and +3.3% in the plane and −4.4% along its normal", "values": {"work_of_separation_J_per_m2": 3.62, "shortest_distance_across_A": 2.38, "contact_potential_eV": 2.43}, "standard_errors": {}, "definitions": {"work_of_separation_J_per_m2": "The energy to part the interface into two relaxed slabs, with the film still strained.", "shortest_distance_across_A": "The shortest distance between an atom of the substrate and one of the film.", "contact_potential_eV": "The film's work function less the substrate's, on the bare faces that join."}, "search": ["the learned potential PET-MAD, with D3's dispersion, relaxed 32 placings of 4 pairs of endings, and has a work of separation of 3.58 J/m² for this one", "TiO ends, before relaxing and in one cell of its face, in Ti₃O₂, TiO₃ at 2.1 Å, Ti at 2.3 Å", "MnPt ends, before relaxing and in one cell of its face, in Pt₂, Mn₂ at 1.8 Å", "the potential has no spin, and was given V in place of Mn", "in the search, magnetic MnPt kept its bulk's structure throughout"], "other_endings": ["in the same functional, on the earlier build, with MnPt ending in Mn₂, Pt₂ at 1.8 Å, which ranks 1.27 J/m² behind: contact potential +1.42 eV and work of separation 2.49 J/m², with a bare work function of 4.24 eV for MnPt and Mn–O nearest across (its joined cell's furthest atom, of Mn, moved 0.12 Å)", "in the same functional, on the earlier build, with TiO ending in TiO₃, Ti at 0.3 Å, Ti₃O₂ at 2.2 Å and MnPt ending in Mn₂, Pt₂ at 1.8 Å, which ranks 1.73 J/m² behind: contact potential +1.71 eV and work of separation 1.99 J/m², with a bare work function of 2.52 eV for TiO, a bare work function of 4.24 eV for MnPt and Mn–O nearest across (its joined cell's furthest atom, of Ti, moved 0.10 Å)"], "bonding": "shortest distance across 2.38 Å (Pt–O, the film's atom first); contacts within 1.17 times their covalent radii and 0.7 Å of both atoms' shortest: Pt–Ti 46.3 per nm² at 2.74–3.03 Å", "magnetism": ["bulk MnPt is antiferromagnetic, with 4.0 µB on Mn, which came lowest from 6 collinear starts in VASP's r²SCAN before it was relaxed, by 72 meV for each magnetic atom; longer and non-collinear orders weren't tried, and the real crystal's may differ", "in our DFT code, by Hirshfeld's partition and not in VASP's spheres, its magnetic atoms nearest the interface have 4.0 µB on Mn, against 4.0 µB on Mn at the bare face; inside the slab they have 4.0 µB on Mn", "MnPt's cells are counted as magnetic ones, and its slab's moments needn't cancel", "with spins started as in the bulk, the joined cell has −0.3 µB, and its parts 0.0"], "moments_of_the_structures_atoms_bohr_magnetons": [-0.08, -0.0, 0.0, 0.0, -0.02, -0.0, 0.01, -0.06, 0.1, -0.0, 0.06, -0.0, 0.0, 0.0, -0.1, 0.0, -0.09, -0.04, 0.19, 0.0, 0.14, 0.01, 0.0, 0.01, -0.33, 0.0, -0.25, 0.09, 0.3, 0.0, -0.08, -0.0, 0.0, 0.0, -0.0, -0.01, -0.02, -0.05, 0.09, -0.0, 0.13, 0.0, -0.0, -0.01, -0.11, 0.0, -0.11, 0.13, -0.25, -0.0, -0.15, -0.02, -0.0, -0.0, 0.35, -0.0, 0.26, -0.13, -0.29, -0.0, 4.43, -4.43, 0.01, -0.01, 4.03, -4.03, 0.01, -0.01, 4.03, -4.03, 0.01, -0.0, 4.01, -4.04, 0.01, 0.02, 4.42, -4.43, 0.01, -0.01, 4.03, -4.03, 0.01, -0.01, 4.04, -4.03, 0.02, -0.01, 4.01, -4.01, 0.01, -0.01, 4.43, -4.42, 0.01, -0.01, 4.03, -4.03, 0.01, -0.01, 4.03, -4.04, 0.0, -0.02, 4.04, -4.01, -0.02, -0.01], "structure": {"cell_A": [[4.128, 0.0, 0.0], [0.0, 12.544, 0.0], [0.0, 0.0, 38.4]], "symbols": "Ti O O O Ti O Ti Ti Ti O Ti O O O Ti O Ti Ti Ti O Ti O O O Ti O Ti Ti Ti O Ti O O O Ti O Ti Ti Ti O Ti O O O Ti O Ti Ti Ti O Ti O O O Ti O Ti Ti Ti O Mn Mn Pt Pt Mn Mn Pt Pt Mn Mn Pt Pt Mn Mn Pt Pt Mn Mn Pt Pt Mn Mn Pt Pt Mn Mn Pt Pt Mn Mn Pt Pt Mn Mn Pt Pt Mn Mn Pt Pt Mn Mn Pt Pt Mn Mn Pt Pt", "substrate_atoms": 60, "positions_from_the_learned_potential_A": [[4.12, 6.04, 6.95], [2.06, 1.86, 6.86], [4.12, 4.13, 6.88], [2.06, 6.3, 6.85], [4.12, 2.16, 6.99], [4.13, 6.19, 8.92], [4.13, 4.05, 8.92], [2.06, 2.05, 8.92], [2.06, 6.24, 8.93], [2.06, 4.14, 9.01], [4.13, 1.94, 10.88], [0.0, 4.07, 11.01], [2.06, 6.21, 11.01], [2.06, 2.07, 11.0], [2.06, 4.2, 11.12], [0.0, 2.01, 12.99], [2.07, 6.17, 13.03], [4.12, 4.12, 13.05], [2.07, 2.06, 13.07], [0.0, 6.23, 13.1], [2.07, 4.04, 14.91], [2.07, 6.17, 15.15], [2.06, 2.03, 15.1], [0.0, 4.19, 15.12], [2.07, 0.03, 15.2], [2.07, 4.16, 16.92], [2.07, 2.06, 17.16], [0.0, 12.54, 17.27], [0.0, 4.07, 17.24], [0.0, 2.02, 16.98], [2.06, 12.31, 6.95], [4.12, 8.13, 6.86], [2.06, 10.4, 6.88], [4.12, 0.03, 6.85], [2.06, 8.44, 6.99], [2.06, 12.47, 8.92], [2.06, 10.32, 8.92], [4.12, 8.33, 8.92], [4.12, 12.51, 8.93], [4.13, 10.41, 9.01], [2.06, 8.21, 10.88], [2.06, 10.34, 11.01], [4.12, 12.48, 11.01], [4.13, 8.34, 11.0], [0.0, 10.47, 11.12], [2.07, 8.28, 12.99], [0.0, 12.45, 13.03], [2.06, 10.39, 13.05], [0.0, 8.34, 13.07], [2.07, 12.5, 13.1], [0.0, 10.31, 14.91], [0.01, 12.44, 15.15], [4.13, 8.3, 15.1], [2.07, 10.46, 15.12], [0.01, 6.3, 15.2], [0.0, 10.43, 16.92], [0.01, 8.33, 17.16], [2.07, 6.26, 17.27], [2.07, 10.34, 17.24], [2.07, 8.3, 16.98], [0.03, 8.32, 31.55], [2.09, 6.23, 31.55], [2.09, 8.32, 29.81], [0.03, 6.23, 29.81], [0.03, 8.32, 28.06], [2.09, 6.23, 28.06], [2.09, 8.32, 26.32], [0.03, 6.23, 26.32], [0.03, 8.32, 24.57], [2.09, 6.23, 24.57], [2.09, 8.32, 22.83], [0.03, 6.23, 22.83], [0.03, 8.32, 21.08], [2.09, 6.23, 21.08], [2.09, 8.32, 19.34], [0.03, 6.23, 19.34], [0.03, 4.14, 31.55], [2.09, 2.05, 31.55], [2.09, 4.14, 29.81], [0.03, 2.05, 29.81], [0.03, 4.14, 28.06], [2.09, 2.05, 28.06], [2.09, 4.14, 26.32], [0.03, 2.05, 26.32], [0.03, 4.14, 24.57], [2.09, 2.05, 24.57], [2.09, 4.14, 22.83], [0.03, 2.05, 22.83], [0.03, 4.14, 21.08], [2.09, 2.05, 21.08], [2.09, 4.14, 19.34], [0.03, 2.05, 19.34], [0.03, 12.5, 31.55], [2.09, 10.41, 31.55], [2.09, 12.5, 29.81], [0.03, 10.41, 29.81], [0.03, 12.5, 28.06], [2.09, 10.41, 28.06], [2.09, 12.5, 26.32], [0.03, 10.41, 26.32], [0.03, 12.5, 24.57], [2.09, 10.41, 24.57], [2.09, 12.5, 22.83], [0.03, 10.41, 22.83], [0.03, 12.5, 21.08], [2.09, 10.41, 21.08], [2.09, 12.5, 19.34], [0.03, 10.41, 19.34]], "relaxed_positions_A": [[4.12, 6.04, 6.95], [2.06, 1.86, 6.86], [4.12, 4.13, 6.88], [2.06, 6.3, 6.85], [4.12, 2.16, 6.99], [4.13, 6.19, 8.92], [4.13, 4.05, 8.92], [2.06, 2.05, 8.92], [2.06, 6.24, 8.93], [2.06, 4.14, 9.01], [4.13, 1.94, 10.88], [0.0, 4.07, 11.01], [2.06, 6.21, 11.01], [2.06, 2.07, 11.0], [2.06, 4.2, 11.12], [-0.0, 2.03, 12.98], [2.06, 6.17, 13.02], [4.13, 4.15, 13.04], [2.06, 2.11, 13.06], [-0.0, 6.26, 13.13], [2.06, 4.05, 14.89], [2.06, 6.17, 15.13], [2.06, 2.09, 15.11], [-0.0, 4.3, 15.13], [2.06, 0.12, 15.24], [2.06, 4.21, 16.89], [2.07, 2.12, 17.23], [0.0, 12.61, 17.24], [0.0, 4.21, 17.28], [-0.0, 2.12, 16.98], [2.06, 12.31, 6.95], [4.12, 8.13, 6.86], [2.06, 10.4, 6.88], [4.12, 0.03, 6.85], [2.06, 8.44, 6.99], [2.06, 12.47, 8.92], [2.06, 10.32, 8.92], [4.12, 8.33, 8.92], [4.12, 12.51, 8.93], [4.13, 10.41, 9.01], [2.06, 8.21, 10.88], [2.06, 10.34, 11.01], [4.12, 12.48, 11.01], [4.13, 8.34, 11.0], [0.0, 10.47, 11.12], [2.06, 8.3, 12.98], [-0.0, 12.45, 13.02], [2.06, 10.42, 13.04], [-0.0, 8.38, 13.06], [2.06, 12.53, 13.12], [-0.0, 10.32, 14.88], [-0.0, 12.44, 15.13], [4.13, 8.36, 15.11], [2.06, 10.57, 15.13], [-0.0, 6.4, 15.24], [-0.0, 10.48, 16.89], [0.0, 8.39, 17.23], [2.07, 6.34, 17.24], [2.06, 10.48, 17.28], [2.06, 8.39, 16.99], [0.01, 8.4, 31.52], [2.07, 6.31, 31.52], [2.07, 8.4, 29.77], [0.01, 6.31, 29.77], [0.01, 8.4, 28.03], [2.07, 6.31, 28.03], [2.07, 8.4, 26.28], [0.01, 6.31, 26.28], [0.01, 8.4, 24.54], [2.07, 6.31, 24.54], [2.07, 8.4, 22.8], [0.01, 6.31, 22.8], [0.01, 8.38, 21.03], [2.07, 6.33, 21.01], [2.08, 8.42, 19.36], [0.01, 6.31, 19.05], [0.01, 4.22, 31.52], [2.07, 2.13, 31.52], [2.07, 4.22, 29.77], [0.01, 2.13, 29.77], [0.01, 4.22, 28.03], [2.07, 2.13, 28.03], [2.07, 4.22, 26.28], [0.01, 2.13, 26.28], [0.01, 4.22, 24.54], [2.07, 2.13, 24.54], [2.07, 4.23, 22.8], [0.01, 2.13, 22.8], [0.01, 4.24, 21.05], [2.07, 2.1, 21.03], [2.08, 4.23, 19.4], [0.01, 2.14, 19.36], [0.01, 12.58, 31.52], [2.07, 10.49, 31.52], [2.07, 12.58, 29.77], [0.01, 10.49, 29.77], [0.01, 12.58, 28.03], [2.07, 10.49, 28.03], [2.07, 12.58, 26.28], [0.01, 10.49, 26.28], [0.01, 12.58, 24.54], [2.07, 10.49, 24.54], [2.07, 12.58, 22.8], [0.01, 10.5, 22.8], [0.01, 12.6, 21.01], [2.07, 10.51, 21.05], [2.07, 12.58, 19.05], [0.01, 10.5, 19.4]], "largest_force_eV_per_A": 0.075}, "notes_on_the_results": {"warnings": ["The comparison with measurements was made on an earlier build than this pair's runs, and wasn't repeated on theirs."]}, "run_times": ["structure search with the learned potential PET-MAD and D3 (108 atoms): 159 s on 16 vCPUs (AMD EPYC).", "r²SCAN+rVV10 relaxation of a slab in our DFT code, 5 runs (48 to 108 atoms): 67 to 2,504 s each on 16 vCPUs (AMD EPYC, Intel Xeon).", "r²SCAN+rVV10 single point of a slab in our DFT code (108 atoms): 344 s on 60 vCPUs (AMD EPYC).", "r²SCAN+rVV10 single point of a slab in our DFT code, 3 runs (48 to 60 atoms): 63 to 80 s each on 16 vCPUs (AMD EPYC, Intel Xeon).", "r²SCAN+rVV10 single point of a slab in our DFT code (108 atoms): 2,105 s on 60 vCPUs (Intel Xeon).", "r²SCAN+rVV10 single point of a slab, with spin, in our DFT code, 2 runs (108 atoms): 755 to 1,446 s each on 32 vCPUs (AMD EPYC, Intel Xeon).", "r²SCAN+rVV10 single point of a slab in our DFT code (60 atoms): 63 s on 16 vCPUs (Intel Xeon).", "r²SCAN+rVV10 single point of a slab, with spin, in our DFT code, 2 runs (48 atoms): 70 to 81 s each on 16 vCPUs (AMD EPYC, Intel Xeon).", "r²SCAN+rVV10 relaxation of a slab in our DFT code (108 atoms): 1,714 s on 32 vCPUs (Intel Xeon).", "r²SCAN+rVV10 relaxation of a slab in our DFT code (48 atoms): 373 s on 16 vCPUs (Intel Xeon).", "energies of bare slabs, with their faces cut and relaxed, in the learned potential PET-MAD with D3 (48 atoms): 21 s on 4 vCPUs (Intel Xeon)."]}